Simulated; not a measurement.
{"formula": "ZrTi4Co", "space_group": "C2/m", "property": "electric field gradients and quadrupole couplings", "method": {"name": "r²SCAN", "program": "dft", "known_error": "In our tests on 74 crystals, none a known magnet or with a U, 83 quadrupole couplings lay typically 10% from the measured ones, but small ones can be far off, and in four salts with nearly degenerate d orbitals Fe's Mössbauer splittings were mostly 1.6 to 3 times too large."}, "notes": ["The gradients are for atoms at rest. Vzz is the tensor's principal value of largest size. A coupling is the size of eQVzz/h, for the isotope's tabulated quadrupole moment Q (Stone, IAEA, INDC(NDS)-0833, 2021). A site's number counts its element's sites in the structure's order.", "The gradients are those of the magnetic state, whose order, uneven filling of the orbitals or slight distortion can give a site a gradient or an asymmetry that the structure's symmetry forbids. Where it makes a site's atoms differ, the largest is given. An NQR line leaves out the hyperfine field of that order, which would split it.", "The remaining notes are on the crystal's structure and ground state.", "r²SCAN puts the magnetic metals Cr, Fe and Co too low in energy beside many of their compounds, so one that has been made can seem unstable, most of all where that element is among its competing phases.", "r²SCAN can give a metal moments that are too large, or that the real one lacks, and can choose the wrong order."], "caution": "Some of these results are doubtful; see the notes after them.", "values": {"sites": {"Zr": {"Vzz_1e21_V_per_m2": 5.6, "asymmetry": 0.63, "isotope": "91Zr", "quadrupole_coupling_size_MHz": 23.8, "highest_NQR_line_MHz": 6.71}, "Ti1": {"Vzz_1e21_V_per_m2": -1.92, "asymmetry": 0.68, "isotope": "49Ti", "quadrupole_coupling_size_MHz": 11.4, "highest_NQR_line_MHz": 2.33}, "Ti2": {"Vzz_1e21_V_per_m2": -1.72, "asymmetry": 0.97, "isotope": "49Ti", "quadrupole_coupling_size_MHz": 10.3, "highest_NQR_line_MHz": 1.98}, "Co": {"Vzz_1e21_V_per_m2": 1.54, "asymmetry": 0.1, "Vzz_axis": "along a", "isotope": "59Co", "quadrupole_coupling_size_MHz": 15.6, "highest_NQR_line_MHz": 3.34}}}, "structure": {"cell": {"a": 9.685, "b": 4.459, "c": 5.519, "beta": 121.4}, "sites": [["Zr", "2a", 0, 0, 0], ["Ti", "4i", 0.2895, 0, 0.6526], ["Ti", "4i", 0.3506, 0, 0.1968], ["Co", "2c", 0, 0, 0.5]], "relaxed_in": "r²SCAN", "starting_structure": "a calculated one from the Alexandria database"}, "ground_state": {"method": "r²SCAN", "program": "dft", "energy_above_hull_meV_per_atom": 77, "magnetic_order": "antiferromagnetic"}, "notes_on_the_results": {"notes": ["By Löwdin's projections, Co's d orbitals hold 7.81 electrons, and dxy + dx²−y² − (dxz + dyz)/2 − dz² is +0.03, with z along the axis of Vzz. These counts move charge from anions to cations, so they compare only between sites with like neighbours, and to about 0.03 electron. A positive imbalance makes Vzz more positive, but uneven p orbitals, which aren't counted, often outweigh it.", "At Zr, Ti1 and Ti2, a coarser mesh of k-points may change the gradient by up to a quarter, or by 0.04 × 10²¹ V/m² where it is small.", "Where the asymmetry is near 1, Vzz's sign and axis say little."]}, "run_times": {"this_property": ["r²SCAN single point with electric field gradients, 2 runs (12 atoms, spin-polarised): 2.2 min (480 k-points) and 4.5 min (980 k-points) on 16 vCPUs (Intel Xeon).", "r²SCAN single point (12 atoms, 480 k-points, spin-polarised): 2.7 min on 16 vCPUs (Intel Xeon).", "Together these used 2.5 vCPU-hours."]}}